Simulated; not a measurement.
{"formula": "BiCrCl6", "space_group": "C2", "property": "magnetic ordering temperature, exchange couplings and magnons", "method": {"name": "r²SCAN+U+rVV10 (U = 1 eV on Cr) fit to collinear orders' energies, with a classical Monte Carlo", "program": "The DFT code and UppASD 6.0.2", "known_error": "On oxides and fluorides with a U it was mostly too low, and came within a quarter of the measured ordering temperature for 7 of 9 in our first test but only 1 of 11 in a second, where it gave 0.1 to 2 times the measured one, and it was far too high for a ferromagnetic iodide."}, "notes": ["These values belong to the calculated collinear order, which may well not be the real one, and another order would have others.", "The couplings are from the energies of collinear orders, with the relaxed crystal held. 16 runs were made, in cells of up to 32 atoms. The k-meshes have 12 to 24 points.", "The model leaves out anisotropy, which can hold a collinear order against a small gain.", "The Curie–Weiss temperature is much rougher than an ordering temperature, and can have the wrong sign where couplings compete.", "A coupling's neighbours are the number of such pairs that an atom of its first site has, on average.", "With the same couplings, quantum spins S would have mean-field and Curie–Weiss temperatures (S + 1)/S times as large as these classical ones.", "With a U the couplings and magnons may still be too strong. Classical spins order too low, which can hide that in the temperature.", "The values leave out spin–orbit coupling.", "The remaining notes are on the crystal's structure and ground state.", "In our tests on five chlorides and bromides, the gap in r²SCAN with a U was up to 1.5 eV too narrow.", "r²SCAN+U+rVV10 can choose the wrong magnetic order, or give one to a crystal that really has none."], "caution": "Some of these results are doubtful; see the notes after them.", "values": {"neel_temperature_K": null, "mean_field_temperature_K": null, "curie_weiss_temperature_K": -5.0, "model_keeps_the_order": false, "magnon_bandwidth_meV": null, "mean_spins_with_what_they_induce_μB": {"Cr": 3.0}, "chief_couplings": [{"pair": "Cr–Cr", "distance_Å": 6.18, "neighbours": 2, "spins": "opposed", "J_meV": 0.05}, {"pair": "Cr–Cr", "distance_Å": 6.5, "neighbours": 2, "spins": "parallel", "J_meV": -0.18}, {"pair": "Cr–Cr", "distance_Å": 6.53, "neighbours": 4, "spins": "opposed", "J_meV": -0.22}, {"pair": "Cr–Cr", "distance_Å": 7.23, "neighbours": 2, "spins": "opposed", "J_meV": -0.1}, {"pair": "Cr–Cr", "distance_Å": 8.17, "neighbours": 4, "spins": "parallel", "J_meV": 0.02}]}, "structure": {"cell": {"a": 6.504, "b": 11.319, "c": 6.182, "beta": 110.58}, "sites": [["Bi", "2a", 0, 0, 0], ["Cr", "2a", 0, 0.3317, 0], ["Cl", "4c", 0.2182, 0.3297, 0.7656], ["Cl", "4c", 0.2269, 0.1868, 0.2464], ["Cl", "4c", 0.2246, 0.4792, 0.2434]], "relaxed_in": "r²SCAN+U+rVV10 (U = 1 eV on Cr)", "starting_structure": "a calculated one from the Open Quantum Materials Database"}, "ground_state": {"method": "r²SCAN+U+rVV10", "program": "dft", "energy_above_hull_meV_per_atom": 30, "magnetic_order": "antiferromagnetic"}, "notes_on_the_results": {"notes": ["They are fitted to E = −Σ J e·e over pairs of unit vectors, so a positive J favours parallel spins. There are 5 couplings, out to 8.2 Å, which take in those of longer bonds. The fit misses the energies by 0.00 meV per spin, where those energies span 1.0 meV per spin.", "All of one atom's couplings add up to: Cr +0.70 meV. In such a sum each counts as positive where it favours this order. In the model, parallel spins lie 1.0 meV per spin above this order, with the structure held.", "Cooled in UppASD, the model ends in a spiral or canted state, 0.11 meV per spin below this order. That gain is 23.6% of the cooled state's energy. In that state the Cr–Cr pairs at 6.50 Å that are parallel in this order have a mean cosine of −0.50, and the Cr–Cr pairs at 6.53 Å that are opposed in this order have a mean cosine of −0.50.", "In a classical Monte Carlo (UppASD) the cooled state orders at 2.1 K, against 3.6 K in mean field. Since that state isn't the collinear order that was calculated, neither of its temperatures is given as a value."]}, "run_times": {"this_property": ["r²SCAN+U+rVV10 single point, 6 runs (16 atoms, spin-polarised): from 30 s (24 k-points) to 45 s (20 k-points) on 4 vCPUs, summing to 3.6 min.", "r²SCAN+U+rVV10 single point, 10 runs (spin-polarised): from 9 s (16 atoms, 24 k-points) to 27 s (32 atoms, 12 k-points) on 16 vCPUs (Intel Xeon), summing to 2.9 min.", "UppASD, classical Heisenberg Monte Carlo temperature scan with the model's ground state (2 spins and 14 couplings per cell, supercells of some thousands of spins): 22 s on 16 vCPUs (Intel Xeon).", "Together these used 66 vCPU-minutes."]}}